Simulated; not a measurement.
{"formula": "CaAl4Si2O10(OH)2", "space_group": "Cc", "property": "Seebeck coefficient against doping and temperature", "of": {"carriers": "holes"}, "method": {"name": "Boltzmann equation at a constant relaxation time, on r²SCAN's bands with spin–orbit coupling", "program": "The DFT code and BoltzTraP2 26.3.1", "known_error": "In our only tests with gaps over 1 eV in r²SCAN, on three oxides and TiCoSb, whose gaps reach 2.2 eV, it fell short of all 14 measured coefficients, typically by a third. Our checks add no k-points between the lines that a note describes, so a value can occasionally be off by several times what they show, above all where many bands cross near an edge, as in a supercell."}, "notes": ["Each mass is that of one parabolic band with as many holes and the same conductivity or Seebeck coefficient.", "While one sign of carrier conducts, the coefficient depends on how the relaxation time changes with energy, and not on its length. The second set of values has scattering in proportion to the density of states, which in doped crystals missed measurements by more, nearly always falling short, and sometimes had the wrong sign.", "Doping only moves the Fermi level in the static crystal's bands, which is crude at 10²¹ per cm³. Phonon drag and polarons are left out, and whether the crystal can be so doped or so heated isn't calculated.", "The remaining notes are on the crystal's structure and ground state.", "The gap in r²SCAN is typically 20 to 30% too narrow, by our tests."], "caution": "Some of these results are doubtful; see the notes after them.", "structure": {"cell": {"a": 5.101, "b": 8.834, "c": 19.166, "beta": 95.6}, "sites": [["Ca", "4a", -0.0005, 0.0948, 0.0001], ["Al", "4a", 0.0359, 0.429, 0.1081], ["Al", "4a", 0.2504, 0.0828, 0.7502], ["Al", "4a", 0.2488, 0.4157, 0.75], ["Al", "4a", 0.4519, 0.2579, 0.8921], ["H", "4a", 0.1362, 0.1602, 0.1913], ["H", "4a", 0.3612, 0.3422, 0.3091], ["Si", "4a", 0.0452, 0.2415, 0.6049], ["Si", "4a", 0.4641, 0.0725, 0.3953], ["O", "4a", 0.038, 0.4463, 0.1976], ["O", "4a", 0.0453, 0.0668, 0.1982], ["O", "4a", 0.105, 0.245, 0.6897], ["O", "4a", 0.1371, 0.4008, 0.5714], ["O", "4a", 0.2106, 0.107, 0.5704], ["O", "4a", 0.2311, 0.2797, 0.0807], ["O", "4a", 0.2662, 0.3988, 0.9301], ["O", "4a", 0.2883, 0.2144, 0.4195], ["O", "4a", 0.3608, 0.0839, 0.9285], ["O", "4a", 0.3792, 0.2512, 0.8026], ["O", "4a", 0.4518, 0.4356, 0.3021], ["O", "4a", 0.4551, 0.0602, 0.3106]], "relaxed_in": "r²SCAN", "starting_structure": "a calculated one from the Materials Project"}, "values": {"net_doping_per_cm3": [1e+18, 1e+19, 1e+20, 1e+21], "seebeck_coefficient_microvolt_per_K": {"300 K": [786, 587, 388, 187], "600 K": [814, 616, 417, 215], "900 K": [837, 638, 440, 239]}, "seebeck_coefficient_with_scattering_by_density_of_states_microvolt_per_K": {"300 K": [784, 586, 388, 191], "600 K": [836, 638, 439, 241], "900 K": [868, 670, 471, 273]}, "seebeck_coefficient_by_axis_microvolt_per_K": {"best conducting": {"300 K": [805, 606, 408, 204], "600 K": [823, 625, 426, 222], "900 K": [840, 642, 443, 242]}, "second": {"300 K": [757, 558, 360, 158], "600 K": [796, 598, 399, 198], "900 K": [830, 632, 433, 235]}, "third": {"300 K": [null, null, null, null], "600 K": [null, null, null, null], "900 K": [null, null, null, null]}}, "conductivity_over_relaxation_time_1e18_per_ohm_m_s": {"300 K": [0.0017, 0.017, 0.17, 1.7], "600 K": [0.0013, 0.013, 0.13, 1.2], "900 K": [0.0011, 0.011, 0.1, 1.0]}, "conductivity_over_relaxation_time_by_axis_1e18_per_ohm_m_s": {"best conducting": {"300 K": [0.003, 0.03, 0.3, 3.0], "600 K": [0.0025, 0.025, 0.25, 2.4], "900 K": [0.0021, 0.021, 0.21, 2.0]}, "second": {"300 K": [0.0021, 0.021, 0.21, 1.9], "600 K": [0.0013, 0.013, 0.13, 1.2], "900 K": [0.001, 0.01, 0.1, 0.95]}, "third": {"300 K": [null, null, null, null], "600 K": [null, null, null, null], "900 K": [null, null, null, null]}}, "fermi_level_below_the_valence_band_top_eV": {"300 K": [-0.19, -0.13, -0.07, 0.0], "600 K": [-0.41, -0.3, -0.18, -0.05], "900 K": [-0.65, -0.47, -0.29, -0.1]}, "conductivity_mass_in_electron_masses": {"300 K": [16, 16, 16, 17], "600 K": [22, 22, 22, 23], "900 K": [27, 27, 27, 28]}, "seebeck_mass_in_electron_masses": {"300 K": [9.6, 9.6, 9.5, 8.6], "600 K": [6.0, 6.0, 5.9, 5.4], "900 K": [4.8, 4.8, 4.7, 4.5]}, "highest_power_factor_over_relaxation_time_1e10_W_per_m_K2_s": {"300 K": 5.8, "600 K": 5.6, "900 K": 5.7}, "doping_at_that_power_factor_per_cm3": {"300 K": 1e+21, "600 K": 1e+21, "900 K": 1e+21}, "seebeck_coefficient_at_that_power_factor_microvolt_per_K": {"300 K": 187, "600 K": 215, "900 K": 239}, "gap_of_these_bands_eV": 5.5}, "ground_state": {"method": "r²SCAN", "program": "dft", "energy_above_hull_meV_per_atom": 0, "magnetic_order": "none"}, "notes_on_the_results": {"notes": ["The holes are so heavy that they may hop rather than move in bands, which the calculation assumes.", "The bands have a gap of 5.50 eV, against a gap of 5.50 eV without spin–orbit coupling.", "The sums count the calculated bands' states within 1.2 eV of the band edges, with BoltzTraP2's limit on the Fermi function's argument (fd._FD_XMAX) set to 60. For the second set, our script finds the mean squared velocity at each energy in bins of 0.005 meV, on up to eight randomly shifted k-meshes.", "BoltzTraP2 interpolated the bands from 853 k-points that symmetry leaves distinct, and misses further points near the edges by about 1 meV. The crystal's lattice planes lie up to 19.1 Å apart, so each k-point near a band edge was put on a line of 16 across the zone, at right angles to those planes. As a check, the sums were repeated with lines of half as many, and with a Fourier series that is smoother from one line to the next, each time with other random shifts. That changes the given tables of Seebeck coefficients and conductivities by 1% or less, with a coefficient's size taken as at least 86 μV/K and at most 500. Any that it changes by over 5%, or doesn't give, is null, as is an axis's coefficient wherever its conductivity is. So is any mass or power factor that rests on one, or itself changes by over 10%, or whose best doping isn't settled.", "The values without an axis are for grains of all orientations side by side. In so low a symmetry the axes are the conductivity's principal ones, which are found anew at each doping and temperature. It can conduct under 5% as well along the third as it does at best, so the coefficient there is of little use.", "The highest power factor is sought among the dopings of 10¹⁷ to 10²¹ per cm³ that give the coefficient the carriers' own sign, and leave the Fermi level within 0.5 eV of the gap. At 300, 600 and 900 K it is still rising at one of those limits."]}, "run_times": {"this_property": ["r²SCAN+SOC single point with band energies, 3 runs (42 atoms, 24 k-points): from 55 s (bands at 62 k-points) to 4.1 min (bands at 67 k-points) on 16 vCPUs, summing to 6.3 min.", "r²SCAN+SOC single point with band energies, 4 runs (42 atoms, 24 k-points): from 6.5 min to 16 min (both of those: bands at 185 k-points) on 16 vCPUs (Intel Xeon), summing to 46 min.", "BoltzTraP2, band interpolation and Boltzmann transport, 3 runs (42 atoms, 32 bands): from 85 s (433 irreducible k-points) to 3.5 min (853 irreducible k-points) on 4 vCPUs (Intel Xeon), summing to 7.9 min.", "Together these used 14 vCPU-hours."]}}